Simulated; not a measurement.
{"formula": "SrH2", "space_group": "P6_3/mmc", "property": "band gap under pressure", "method": {"name": "r²SCAN, from cells of slightly less and more volume with the shape and atoms relaxed, at 0 K", "program": "dft", "known_error": "In our tests of r²SCAN on nine mostly stiff crystals without moments, the gap's dE/d ln V was on average 1.0 eV from the measured one and its dE/dP 7 meV per GPa, though a soft crystal's error per GPa can be many times that."}, "notes": ["The remaining notes are on the crystal's structure and ground state.", "A real form can lie above another if it is made at high pressure or temperature. DFT can also misrank two forms, as r²SCAN puts rutile above anatase, and hcp Co above bcc.", "The gap in r²SCAN is typically 20 to 30% too narrow, by our tests."], "caution": "Some of these results are doubtful; see the notes after them.", "structure": {"cell": {"a": 4.107, "c": 5.698}, "sites": [["Sr", "2c", "1/3", "2/3", 0.25], ["H", "2a", 0, 0, 0], ["H", "2d", "1/3", "2/3", 0.75]], "relaxed_in": "r²SCAN", "starting_structure": "a calculated one from the Materials Project"}, "values": {"gap_slope_with_pressure_meV_per_GPa": 25.4, "gap_slope_with_log_volume_eV": -0.97, "least_direct_gap_slope_with_log_volume_eV": 1.13, "hydrostatic_bulk_modulus_GPa": 38.3}, "measured": ["The measured bulk modulus is 42.4 GPa, extrapolated to zero pressure from above about 7 GPa, at room temperature, by x-ray diffraction under compression, on a powder (Nakano et al., Science and Technology of Advanced Materials, 2026).", "A bulk modulus that is fitted to volumes under pressure depends on how fast the fit lets it rise with pressure, and can be off by several per cent. At room temperature it also tends to lie below its value at 0 K."], "ground_state": {"method": "r²SCAN", "program": "dft", "energy_above_hull_meV_per_atom": 45, "band_gap_eV": 1.82, "magnetic_order": "none"}, "notes_on_the_results": {"notes": ["With 2% less and more volume (steps of 0.02 in ln V), and the shape and atoms relaxed, the pressure changes by +0.80 and −0.73 GPa, which is a bulk modulus of 38.3 GPa. Each 1% of volume changes a by 0.20% and c by 0.59%.", "The r²SCAN gap changes by +21 meV when squeezed and by −18 meV when stretched, so dE/d ln V is −0.97 eV and dE/dP is 25.4 meV per GPa.", "The least direct gap changes by −24 meV when squeezed and by +22 meV when stretched, so its dE/d ln V is 1.13 eV and its dE/dP is −29.6 meV per GPa.", "A slope of under 1 eV in the volume is within the method's error, so even its sign is unsure.", "The remaining notes are on the crystal's structure and ground state.", "The crystal's relaxation began in space group Cmcm with 6 atoms in the primitive cell, and ended within 0.03 Å of the higher symmetry of space group P6_3/mmc.", "The crystal lies 45 meV per atom above another structure of this formula, a measured one (COD 4030810) in space group Pnma."]}, "run_times": {"this_property": ["r²SCAN relaxation in a fixed cell, 6 runs (6 atoms, 480 k-points): from 8 s (1 step) to 12 s (3 steps) on 4 vCPUs (Intel Xeon), summing to 59 s.", "r²SCAN single point with band energies, 3 runs (6 atoms, bands at 84 k-points): from 7 s (120 k-points) to 7 s (96 k-points) on 4 vCPUs (Intel Xeon), summing to 21 s.", "Together these used 5.3 vCPU-minutes."]}}